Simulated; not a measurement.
{"formula": "NbNi9Sb2", "space_group": "P4/mmm", "property": "electric field gradients and quadrupole couplings", "method": {"name": "r²SCAN", "program": "our DFT code", "known_error": "In our tests on 74 crystals, none a known magnet or with a U, 83 quadrupole couplings lay typically 10% from the measured ones, but small ones can be far off, and in four salts with nearly degenerate d orbitals Fe's Mössbauer splittings were mostly 1.6 to 3 times too large."}, "notes": ["The gradients are for atoms at rest. Vzz is the tensor's principal value of largest size. A coupling is the size of eQVzz/h, for the isotope's tabulated quadrupole moment Q (Stone, IAEA, INDC(NDS)-0833, 2021). A site's number counts its element's sites in the structure's order.", "Spin–orbit coupling is left out, which can move the gradients at and beside Sb. In our tests it moved some heavy elements' by next to nothing, and Bi's in Bi₂Se₃ by over half.", "The gradient at Ni1, Ni2, Ni3 and Ni4 is less sure than the known error says. In our repeats of gradients over 0.3 × 10²¹ V/m² that passed our other checks, our DFT code's and VASP's sizes differed by over a quarter at 17 of 48 sites of Ni and 12 of 44 of Ir, against 4% of all others.", "The gradients are those of the magnetic state, whose order, uneven filling of the orbitals or slight distortion can give a site a gradient or an asymmetry that the structure's symmetry forbids. Where it makes a site's atoms differ, the largest is given. An NQR line leaves out the hyperfine field of that order, which would split it."], "caution": "Some of these results are doubtful; see the notes after them.", "values": {"sites": {"Nb": {"Vzz_1e21_V_per_m2": 2.65, "asymmetry": 0.0, "isotope": "93Nb", "quadrupole_coupling_size_MHz": 20.5, "highest_NQR_line_MHz": 3.42}, "Ni1": {"Vzz_1e21_V_per_m2": -4.36, "asymmetry": 0.0, "isotope": "61Ni", "quadrupole_coupling_size_MHz": 17.1, "highest_NQR_line_MHz": 8.55}, "Ni2": {"Vzz_1e21_V_per_m2": -4.99, "asymmetry": 0.22, "isotope": "61Ni", "quadrupole_coupling_size_MHz": 19.5, "highest_NQR_line_MHz": 9.84}, "Ni3": {"Vzz_1e21_V_per_m2": -5.02, "asymmetry": 0.0, "isotope": "61Ni", "quadrupole_coupling_size_MHz": 19.7, "highest_NQR_line_MHz": 9.83}, "Ni4": {"Vzz_1e21_V_per_m2": -4.23, "asymmetry": 0.38, "isotope": "61Ni", "quadrupole_coupling_size_MHz": 16.6, "highest_NQR_line_MHz": 8.48}, "Sb": {"Vzz_1e21_V_per_m2": 2.54, "asymmetry": 0.0, "Vzz_axis": "along c", "isotope": "121Sb", "quadrupole_coupling_size_MHz": 33.3, "highest_NQR_line_MHz": 9.99}}}, "structure": {"cell": {"a": 3.673, "c": 11.067}, "sites": [["Nb", "1a", 0, 0, 0], ["Ni", "1c", 0.5, 0.5, 0], ["Ni", "2e", 0, 0.5, 0.5], ["Ni", "2h", 0.5, 0.5, 0.3295], ["Ni", "4i", 0, 0.5, 0.1596], ["Sb", "2g", 0, 0, 0.3328]], "relaxed_in": "r²SCAN", "starting_structure": "a calculated one from the Alexandria database"}, "ground_state": {"method": "r²SCAN", "program": "our DFT code", "energy_above_hull_meV_per_atom": 35, "magnetic_order": "antiferromagnetic", "kind_of_order_is_decided_in_this_method": false}, "notes_on_the_results": {"notes": ["By Löwdin's projections, Sb's p orbital along the axis of Vzz holds 1.23 electrons, and the two across it 1.23 each on average. These counts move charge from anions to cations, so they compare only between sites with like neighbours, and to about 0.03 electron. In our tests an imbalance of under 0.2 electron followed the gradient poorly.", "At Nb, Ni1, Ni2, Ni3 and Ni4, a coarser mesh of k-points may change the gradient by up to a quarter, or by 0.04 × 10²¹ V/m² where it is small.", "The remaining notes are on the crystal's structure and ground state.", "The magnetic order is undecided, since the lowest states are too close to rank with confidence. DFT often gives a metal weak moments that the real one lacks, so this one's may not be real."]}, "run_times": {"this_property": ["Our DFT code, r²SCAN single point with electric field gradients, 2 runs (24 atoms, spin-polarised): 2.4 min (392 k-points) and 2.8 min (576 k-points) on 16 vCPUs (AMD EPYC).", "Our DFT code, r²SCAN single point (24 atoms, 392 k-points, spin-polarised): 2.6 min on 16 vCPUs (AMD EPYC).", "Together these used 2.1 vCPU-hours."]}}